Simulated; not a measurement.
{"formula": "Pd6GeSb2", "space_group": "P-62m", "property": "electric field gradients and quadrupole couplings", "method": {"name": "r²SCAN", "program": "our DFT code", "known_error": "In our tests on 74 crystals, 83 quadrupole couplings of various elements lay typically 10% from the measured ones, and within 25% four times in five, though small ones can be far off."}, "notes": ["The gradients are for atoms at rest. Vzz is the tensor's principal value of largest size. A coupling is the size of eQVzz/h, for the isotope's tabulated quadrupole moment Q (Stone, IAEA, INDC(NDS)-0833, 2021). A site's number counts its element's sites in the structure's order.", "Spin–orbit coupling is left out, which can move the gradients at and beside Sb. In our tests it moved some heavy elements' by next to nothing, and Bi's in Bi₂Se₃ by over half."], "caution": "Some of these results are doubtful; see the notes after them.", "values": {"sites": {"Pd1": {"Vzz_1e21_V_per_m2": -0.69, "asymmetry": 0.91, "isotope": "105Pd", "quadrupole_coupling_size_MHz": 11.1, "highest_NQR_line_MHz": 2.97}, "Pd2": {"Vzz_1e21_V_per_m2": -3.93, "asymmetry": 0.02, "isotope": "105Pd", "quadrupole_coupling_size_MHz": 62.7, "highest_NQR_line_MHz": 18.8}, "Ge": {"Vzz_1e21_V_per_m2": -2.58, "asymmetry": 0.0, "isotope": "73Ge", "quadrupole_coupling_size_MHz": 12.2, "highest_NQR_line_MHz": 2.04}, "Sb": {"Vzz_1e21_V_per_m2": 12.7, "asymmetry": 0.0, "Vzz_axis": "along c", "isotope": "121Sb", "quadrupole_coupling_size_MHz": 167, "highest_NQR_line_MHz": 50.0}}}, "structure": {"cell": {"a": 6.996, "c": 3.554}, "sites": [["Pd", "3f", 0.3825, 0, 0], ["Pd", "3g", 0.7453, 0, 0.5], ["Ge", "1a", 0, 0, 0], ["Sb", "2d", "1/3", "2/3", 0.5]], "relaxed_in": "r²SCAN", "starting_structure": "a calculated one from the Alexandria database"}, "ground_state": {"method": "r²SCAN", "program": "our DFT code", "energy_above_hull_meV_per_atom": 8, "magnetic_order": "none"}, "notes_on_the_results": {"notes": ["By Löwdin's projections, Sb's p orbital along the axis of Vzz holds 1.05 electrons, and the two across it 1.16 each on average. These counts move charge from anions to cations, so they compare only between sites with like neighbours, and to about 0.03 electron. In our tests an imbalance of under 0.2 electron followed the gradient poorly.", "The gradient at Pd1 and Pd2 is what is left of large parts that cancel. In our repeats of gradients over 0.3 × 10²¹ V/m² that passed our other checks, our DFT code's and VASP's sizes differed by over a quarter at 3 of 36 sites of Pd and 12 of 55 of Pt.", "At Pd1, Pd2 and Ge, a coarser mesh of k-points may change the gradient by up to a quarter, or by 0.04 × 10²¹ V/m² where it is small.", "Where the asymmetry is near 1, Vzz's sign and axis say little."]}, "run_times": {"this_property": ["Our DFT code, r²SCAN single point with electric field gradients (9 atoms, 3,312 k-points): 22 s on 16 vCPUs (AMD EPYC).", "Our DFT code, r²SCAN single point with electric field gradients (9 atoms, 1,458 k-points): 43 s on 4 vCPUs (AMD EPYC).", "Our DFT code, r²SCAN single point (9 atoms, 686 k-points): 33 s on 4 vCPUs (AMD EPYC).", "Together these used 11 vCPU-minutes."]}}